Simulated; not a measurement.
{"formula": "Ti5Al3", "space_group": "Cmmm", "property": "magnetic moments under pressure", "method": {"name": "r²SCAN, from cells of slightly less and more volume with the shape and atoms relaxed, at 0 K", "program": "dft", "known_error": "In our tests of r²SCAN on three strongly magnetic metals, the net moment's fall with pressure was within 12% of the measured one in two of them, but three times too small in YFe₂, and in 29 crystals whose d ln m/d ln V was 1 or more, another meta-GGA found no magnetic order in half, and typically differed by a factor of two in the rest."}, "caution": "The crystal's structure or ground state is in some doubt; see the notes after the results.", "values": {"log_moment_slope_with_log_volume": 8.41, "hydrostatic_bulk_modulus_GPa": 111}, "structure": {"cell": {"a": 7.872, "b": 8.316, "c": 4.002}, "sites": [["Ti", "2a", 0, 0, 0], ["Ti", "4e", 0.25, 0.25, 0], ["Ti", "4j", 0, 0.235, 0.5], ["Al", "2b", 0.5, 0, 0], ["Al", "4h", 0.2572, 0, 0.5]], "relaxed_in": "r²SCAN", "starting_structure": "a calculated one from the Alexandria database"}, "ground_state": {"method": "r²SCAN", "program": "dft", "energy_above_hull_meV_per_atom": 43, "magnetic_order": "antiferromagnetic", "kind_of_order_is_decided_in_this_method": false}, "notes_on_the_results": {"notes": ["With 2% less and more volume (steps of 0.02 in ln V), and the shape and atoms relaxed, in the same magnetic order, the pressure changes by +2.30 and −2.12 GPa, which is a bulk modulus of 111 GPa. Each 1% of volume changes a by 0.43%, b by 0.33% and c by 0.24%.", "The integral of the spin density's size, which is 0.21 μB per atom, changes by −17.25% when squeezed and by +16.38% when stretched, so d ln m/d ln V is 8.41.", "The remaining notes are on the crystal's structure and ground state.", "The magnetic order is undecided, since the lowest states are too close to rank with confidence. Only some starts reach its moments, and DFT often gives such a metal moments that the real one lacks, so this one's may not be real."]}, "run_times": {"this_property": ["r²SCAN relaxation in a fixed cell, 8 runs (16 atoms, 392 k-points, spin-polarised): from 27 s (2 steps) to 64 s (3 steps) on 16 vCPUs (AMD EPYC), summing to 6.5 min."]}}